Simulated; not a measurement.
{"formula": "Li", "space_group": "Im-3m", "property": "relaxed structure and ground state", "method": {"name": "revPBE", "program": "dft", "in_general": "The crystal is relaxed with density functional theory in a plane-wave PAW code, using revPBE, a GGA functional, with spin. DFT starts from a learned potential's guess (PET-MAD or PET-OMat) where that lies near the starting structure, and from the starting structure too where the guess goes far. A few collinear magnetic orders are tried wherever a moment survives, and the relaxation keeps the starting symmetry unless such an order lowers it. All this is at 0 K, for perfectly ordered crystals, without zero-point energy, spin–orbit coupling, a Hubbard U or long-range dispersion forces."}, "values": {"volume_Å3_per_atom": 21.15, "density_g_per_cm3": 0.54, "formation_energy_eV_per_atom": 0.0, "band_gap_eV": 0.0, "magnetic_order": "none"}, "structure": {"cell": {"a": 3.484}, "sites": [["Li", "2a", 0, 0, 0]], "relaxed_in": "revPBE", "starting_structure": "a measured one from the Crystallography Open Database", "before_relaxation": {"space_group": "Im-3m", "cell": {"a": 3.509}, "sites": [["Li", "2a", 0, 0, 0]]}}, "measured": ["Measured at 293 K: a = 3.509 Å (Covington and Montgomery, The Journal of Chemical Physics, 1957; COD 9012448). The relaxed volume is 2.1% smaller."], "notes_on_the_results": {"notes": ["Relaxed Li: space group Im-3m, 1 atom in the primitive cell, 21.15 Å³ per atom, 0.54 g/cm³", "Neighbours: Li has 8 Li at 3.02 Å [cube].", "Formation energy: 0.000 eV per atom, from bcc Li (space group Im-3m).", "Magnetism: no moments survive from a start with parallel spins. The first, coarse run had moments, which died in the relaxation.", "Band gap (revPBE): none, so it is a metal. The density of states at the Fermi level, averaged over about 0.1 eV, is 0.47 per eV per atom."]}, "run_times": {"this_calculation": ["revPBE single point (1 atom, 8×8×8 k-mesh, spin-polarised): 1 s on 4 vCPUs (AMD EPYC).", "revPBE relaxation, 2 runs (1 atom): 1 s (22×22×22 k-mesh, 2 steps) and 3 s (16×16×16 k-mesh, spin-polarised, 5 steps) on 4 vCPUs (AMD EPYC).", "revPBE single point with band energies (1 atom, 13×13×13 k-mesh, bands at 313 k-points): 1 s on 4 vCPUs (AMD EPYC).", "Together these used 24 vCPU-seconds."]}}